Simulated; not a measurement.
{"formula": "Na6ZnBr8", "space_group": "Fm-3m", "property": "effective masses", "method": {"name": "r²SCAN+rVV10 without spin–orbit coupling or phonons, as the bare bands' conductivity masses, averaged over each edge's carriers at 300 K", "program": "The DFT code and BoltzTraP2 26.3.1", "known_error": "We have no test on bands as narrow as its holes', whose masses depend strongly on the functional, and whose real carriers often hop as small polarons, while in our tests the electrons' masses of 12 semiconductors were 8% off HSE06's."}, "notes": ["The distance to the next band is the least at one k-point, among the states within 0.1 eV of the edge.", "Spin–orbit coupling splits a degenerate valence top, and in our tests on nine cubic crystals made the holes' density-of-states mass 1.8 times lighter.", "The remaining notes are on the crystal's structure and ground state.", "The gap of a halide in r²SCAN+rVV10 is typically 25 to 35% too narrow, by our tests."], "values": {"electron_mass_mₑ": 0.46, "electron_density_of_states_mass_mₑ": 0.45, "effective_density_of_conduction_states_at_300_K_per_cm3": 7.5e+18, "conduction_bottom_at": "Γ", "distance_to_the_next_conduction_band_eV": 1.56, "hole_mass_mₑ": 4.6, "hole_density_of_states_mass_mₑ": 12, "effective_density_of_valence_states_at_300_K_per_cm3": 1.1e+21, "valence_top_at": "Γ", "distance_to_the_next_valence_band_eV": 0.0}, "structure": {"cell": {"a": 11.682}, "sites": [["Na", "24d", 0, 0.25, 0.25], ["Zn", "4a", 0, 0, 0], ["Br", "8c", 0.25, 0.25, 0.25], ["Br", "24e", 0.2275, 0, 0]], "relaxed_in": "r²SCAN+rVV10", "starting_structure": "a calculated one, made by putting other elements into a structure from the Materials Project or the Crystallography Open Database and relaxing it with the learned potential PET-OMat"}, "ground_state": {"method": "r²SCAN+rVV10", "program": "dft", "energy_above_hull_meV_per_atom": 21, "magnetic_order": "none"}, "notes_on_the_results": {"notes": ["Two bands meet at the valence top, to within 5 meV."]}, "run_times": {"this_property": ["r²SCAN+rVV10 single point with band energies, 3 runs (15 atoms, 3×3×3 k-mesh): from 10 s (bands at 1 k-point) to 15 s (bands at 10 k-points) on 4 vCPUs (Intel Xeon), summing to 39 s.", "r²SCAN+rVV10 single point with band energies, 4 runs (15 atoms, 3×3×3 k-mesh): from 12 s (bands at 69 k-points) to 27 s (bands at 320 k-points) on 16 vCPUs (Intel Xeon), summing to 75 s.", "BoltzTraP2, band interpolation and Boltzmann transport (15 atoms, 12 bands, 173 irreducible k-points): 6 s on 4 vCPUs (AMD EPYC).", "Together these used 23 vCPU-minutes."]}}